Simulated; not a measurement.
{"formula": "PdGeSbO6", "space_group": "C2/c", "property": "band gap", "method": {"name": "HSE06, without phonons or spin–orbit coupling", "program": "dft", "known_error": "In our one test on a magnet of a 4d or 5d metal HSE06's gap was about 2 eV wider than the measured one, and in 44 magnetic insulators of 3d metals it missed by 0.7 eV on average."}, "notes": ["The least direct gap is taken within one spin.", "HSE06's band edges were sought on its k-mesh, at points where the ground state's bands lie at or near their edges, and where its own levels pointed to a narrower gap. So a place that symmetry doesn't fix is usually taken from those bands, and is only rough.", "Spin–orbit coupling, which is left out, may change this gap.", "Coordinates of k are in the reciprocal axes of the conventional cell.", "The remaining notes are on the crystal's structure and ground state.", "r²SCAN can choose the wrong magnetic order, or give one to a crystal that really has none."], "caution": "Some of these results are doubtful; see the notes after them.", "values": {"band_gap_eV": 1.63, "gap_type": "indirect", "valence_top_at": "zone-boundary point k = (0, 1, 0)", "conduction_bottom_at": "near k = (0.36, 0, 0.3)", "least_direct_gap_eV": 1.7, "least_direct_gap_at": "zone-boundary point k = (0, 1, 0)", "band_gap_with_spin_orbit_eV": null, "sizes_of_the_largest_moments_within_atomic_spheres_μB": {"Pd": 0.64}}, "structure": {"cell": {"a": 5.018, "b": 8.853, "c": 8.819, "beta": 91.29}, "sites": [["Pd", "4a", 0, 0, 0], ["Ge", "4e", 0, 0.3466, 0.25], ["Sb", "4e", 0, 0.6796, 0.25], ["O", "8f", 0.15, 0.4948, 0.8675], ["O", "8f", 0.1734, 0.1969, 0.3642], ["O", "8f", 0.1867, 0.1601, 0.8713]], "relaxed_in": "r²SCAN", "starting_structure": "a calculated one from the Alexandria database"}, "ground_state": {"method": "r²SCAN", "program": "dft", "energy_above_hull_meV_per_atom": 78, "band_gap_eV": 0.37, "band_gap_with_spin_orbit_eV": 0.37, "magnetic_order": "ferromagnetic", "kind_of_order_is_decided_in_this_method": false}, "notes_on_the_results": {"notes": ["Both edges belong to the majority spin.", "HSE06 can hold up moments and open a false gap in a compound of a 4d or 5d metal that is really a metal, as many ruthenates and molybdates are.", "HSE06 with spin–orbit coupling isn't set up here for magnets. The change that the coupling makes in r²SCAN would leave a gap of 1.63 eV, but what it does to this partly filled shell there needn't hold in HSE06.", "The remaining notes are on the crystal's structure and ground state.", "The crystal's relaxation began in space group P-31c with 18 atoms in the primitive cell, and didn't keep that symmetry.", "The magnetic order is undecided, since the lowest states are too close to rank with confidence.", "The gap depends on the order: in r²SCAN and on the same k-points, another state, with opposed spins and no net moment, has a gap that is 0.30 eV wider."]}, "run_times": {"this_property": ["HSE06 single point with band energies (18 atoms, 32 k-points, bands at 4 k-points, spin-polarised): 35 s on 16 vCPUs (AMD EPYC)."]}}